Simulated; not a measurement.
{"formula": "SiH2Br6", "space_group": "C2/c", "property": "spin–orbit splittings at the band edges", "method": {"name": "r²SCAN with spin–orbit coupling", "program": "dft", "known_error": "In our tests on 11 semiconductors with no atom heavier than tellurium, r²SCAN's split-off energies were typically 5% under the measured ones (in Carrier and Wei, arXiv:cond-mat/0403409), while its gaps are usually too narrow, and its spin splittings have had only one test against measurement (Sakano et al., arXiv:1205.3005)."}, "notes": ["The bands, and so the gap, were made self-consistent with spin–orbit coupling, with no atom moved.", "The crystal has an inversion, which with time reversal keeps every level twofold, so no band's spins are split.", "Coordinates of k are in the reciprocal axes of the conventional cell.", "The remaining notes are on the crystal's structure and ground state.", "In a crystal of molecules, the gap in r²SCAN+rVV10 was typically 35 to 45% narrower than by G₀W₀ in our tests."], "structure": {"cell": {"a": 12.588, "b": 16.084, "c": 5.571, "beta": 116.52}, "sites": [["Si", "4e", 0, 0.1747, 0.25], ["H", "8f", 0.1401, 0.4819, 0.2958], ["Br", "8f", 0.1123, 0.0952, 0.1369], ["Br", "8f", 0.1138, 0.2534, 0.5902], ["Br", "8f", 0.1393, 0.4223, 0.0981]], "relaxed_in": "r²SCAN+rVV10", "starting_structure": "a calculated one from the Alexandria database"}, "values": {"r²SCAN_gap_without_the_coupling_eV": 4.56, "r²SCAN_gap_with_the_coupling_eV": 4.5, "valence_top_at": "near k = (0.67, 0, −0.25)", "conduction_bottom_at": "Γ", "valence_spin_splitting_meV": 0, "valence_spin_splitting_coefficient_α_eV_Å": 0, "conduction_spin_splitting_meV": 0, "conduction_spin_splitting_coefficient_α_eV_Å": 0}, "ground_state": {"method": "r²SCAN+rVV10", "program": "dft", "energy_above_hull_meV_per_atom": 13, "magnetic_order": "none"}, "notes_on_the_results": {"notes": ["Without the coupling, neither edge is a threefold level that lies clear of the other bands, so no split-off energy is given."]}, "run_times": {"this_property": ["r²SCAN single point (18 atoms, 24 k-points): 11 s on 4 vCPUs (Intel Xeon).", "r²SCAN single point (18 atoms, 90 k-points): 10 s on 16 vCPUs (Intel Xeon).", "r²SCAN single point with band energies, 2 runs (18 atoms, 24 k-points): 7 s (bands at 30 k-points) and 12 s (bands at 57 k-points) on 16 vCPUs (Intel Xeon).", "r²SCAN single point with band energies (18 atoms, 24 k-points, bands at 15 k-points): 20 s on 4 vCPUs (Intel Xeon).", "r²SCAN+SOC single point with band energies (18 atoms, 24 k-points, with a search for the band edges over many further k-points): 19 s on 16 vCPUs (Intel Xeon).", "Together these used 15 vCPU-minutes."]}}